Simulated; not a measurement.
{"formula": "Mg4AgGa5", "space_group": "P4/mmm", "property": "plasma frequency and Fermi velocity", "method": {"name": "r²SCAN", "program": "The DFT code and BoltzTraP2 26.3.1", "known_error": "In our tests on 28 metals, its plasma frequencies missed the measured ones by 13% in the median and were mostly too high, most of all in the magnets Fe and FeSn, at 1.7 and 2.6 times the measured."}, "notes": ["BoltzTraP2 interpolated the bands from 13552 irreducible k-points. The sums over the Fermi surface are at 300 K, without spin–orbit coupling. The plasma frequency is Drude's, unscreened. All electrons are taken to have one mean free path λ, which isn't calculated. Correlations that make electrons heavier are left out."], "caution": "The crystal's structure or ground state is in some doubt; see the notes after the results.", "values": {"plasma_frequency_eV": 8.07, "rms_fermi_velocity_1e5_m_per_s": 12.0, "resistivity_times_mean_free_path_1e-16_ohm_m2": 9.66, "lowest_plasma_frequency_eV": 6.56, "highest_plasma_frequency_eV": 8.73, "resistivity_times_mean_free_path_along_best_axis_1e-16_ohm_m2": 8.39, "resistivity_times_mean_free_path_along_worst_axis_1e-16_ohm_m2": 13.9}, "structure": {"cell": {"a": 2.978, "c": 20.305}, "sites": [["Mg", "2g", 0, 0, 0.1969], ["Mg", "2g", 0, 0, 0.3991], ["Ag", "1a", 0, 0, 0], ["Ga", "1d", 0.5, 0.5, 0.5], ["Ga", "2h", 0.5, 0.5, 0.0953], ["Ga", "2h", 0.5, 0.5, 0.2979]], "relaxed_in": "r²SCAN", "starting_structure": "a calculated one from the Alexandria database"}, "ground_state": {"method": "r²SCAN", "program": "dft", "energy_above_hull_meV_per_atom": 77, "magnetic_order": "none"}, "notes_on_the_results": {"notes": ["The plasma frequency is 8.73 eV in the ab plane and 6.56 along c, with a root mean square of 8.07. On their own k-mesh, these sums have 0.31 states per eV and atom at the Fermi level.", "The resistivity times λ is 8.39 × 10⁻¹⁶ Ω m² in the ab plane and 13.9 along c, with a harmonic mean of 9.66.", "The remaining notes are on the crystal's structure and ground state.", "The crystal's relaxation moved far from the starting structure."]}, "run_times": {"this_property": ["r²SCAN single point with band energies (10 atoms, 242 k-points, bands at 63 k-points): 13 s on 4 vCPUs (AMD EPYC).", "r²SCAN single point with band energies, 20 runs (10 atoms, 242 k-points): from 11 s (bands at 135 k-points) to 49 s (bands at 1,932 k-points) on 16 vCPUs (AMD EPYC), summing to 10 min.", "BoltzTraP2, band interpolation and Boltzmann transport, 5 runs (10 atoms, 8 bands): from 18 s (306 irreducible k-points) to 44 s (1,932 irreducible k-points) on 4 vCPUs (AMD EPYC), summing to 2.1 min.", "BoltzTraP2, band interpolation and Boltzmann transport, 2 runs (10 atoms, 8 bands): 2.4 min (4,950 irreducible k-points) and 18 min (13,552 irreducible k-points) on 32 vCPUs (AMD EPYC).", "Together these used 14 vCPU-hours."]}}